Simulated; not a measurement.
{"formula": "PdCu", "space_group": "Pm-3m", "property": "lattice thermal conductivity", "of": {"temperature_K": 300}, "method": {"name": "the phonons' Boltzmann equation with three-phonon, four-phonon and isotope scattering but none by electrons, and wave-like tunnelling between branches, on forces from r²SCAN", "program": "The DFT code, phono3py 4.13 and FourPhonon 1.3, with our own scripts for the force constants", "known_error": "In our test on six metals, against the lattice's part in published calculations that have the electrons' scattering, three came within 15% and three were about 2 to 4 times too high, and four carbides and nitrides that we checked for their high values were 4 to 9 times too high."}, "notes": ["The conductivity is a mean over directions, for the perfect lattice as it is at 0 K, whether or not that survives to this temperature.", "The force constants were fitted to the forces in 72 randomly displaced supercells, without the long-range forces of Born charges, which need a gap.", "In r²SCAN the crystal has no gap, or one of under 0.1 eV. Heat that electrons carry, which is most of a good metal's, is left out, and so is their scattering of phonons. In our test, InAs, InSb and black phosphorus, whose calculated gaps are under 0.1 eV, came within 13% of their measured conductivities. Cu, TiC and θ-TaN came within 15% of the lattice's part in published calculations that have that scattering, but W was 4 times as high. Al was about 2 to 3.5 times as high as published even without it.", "The strongest bonds set the cubic forces' share, which says little of a loosely held atom.", "The carriers' medians are weighted by the heat that each mode carries, and that of the free path needn't be the product of the other two. These medians follow whichever modes still carry the heat, so more scattering can raise them.", "Branches are counted from the lowest at each wavevector.", "The phonons' mesh has 9,261 wavevectors, and a listed mode's share of the heat is that of all its equivalent wavevectors together. The modes nearest Γ also stand for the longer waves that the mesh misses, so their shares, and those of the lowest frequencies, depend on the mesh.", "Tunnelling between branches is in the conductivity, and is left out of the shares of the heat and of the medians. Tunnelling isn't calculated again for any figure in grains, with one isotope or without four-phonon scattering.", "The grains' walls are taken to scatter every phonon.", "The heat capacity and the diffusivity too are the vibrations' alone.", "The supercells' electrons are smeared by 0.2 eV, which weakens any anomaly that comes from the Fermi surface.", "Wavevectors q are in the reciprocal axes of the conventional cell."], "caution": "The crystal's structure or ground state is in some doubt; see the notes after the results.", "values": {"conductivity_W_per_m_K": 6.6, "isotopically_pure_conductivity_W_per_m_K": 6.7, "conductivity_in_100_nm_grains_W_per_m_K": 5.7, "lattice_thermal_diffusivity_mm2_per_s": 2.2, "isochoric_heat_capacity_MJ_per_m3_K": 2.98, "heat_carriers": {"median_free_path_nm": 6.2, "median_speed_km_per_s": 2.8, "median_lifetime_ps": 2.0, "percent_of_heat_capacity_that_carries_half_the_heat": 6.4}, "frequency_below_which_heat_is_carried_cm-1": {"50%": 79, "90%": 179}, "percent_of_heat_by_frequency_cm-1": {"0 to 20": 4, "20 to 40": 13, "40 to 60": 15, "60 to 80": 19, "80 to 100": 15, "100 to 120": 12, "120 to 140": 9, "140 to 160": 3, "160 to 180": 0, "180 to 200": 5, "over 200": 5}, "percent_of_heat_by_branch": {"1": 34, "2": 28, "3": 28, "4": 4, "5": 5, "6": 2}, "modes_that_carry_the_most_heat": [{"branch": 3, "at": "q = (1/21, 0, 0)", "equivalent_wavevectors": 6, "frequency_cm-1": 22, "speed_km_per_s": 4.2, "lifetime_ps": 57, "percent_of_heat": 2.9}, {"branch": 3, "at": "q = (1/21, 1/21, 0)", "equivalent_wavevectors": 12, "frequency_cm-1": 38, "speed_km_per_s": 5.0, "lifetime_ps": 18, "percent_of_heat": 2.2}, {"branch": 3, "at": "q = (2/21, 1/21, 0)", "equivalent_wavevectors": 24, "frequency_cm-1": 57, "speed_km_per_s": 4.8, "lifetime_ps": 10, "percent_of_heat": 1.8}, {"branch": 3, "at": "q = (2/21, 1/21, 1/21)", "equivalent_wavevectors": 24, "frequency_cm-1": 66, "speed_km_per_s": 4.9, "lifetime_ps": 9.6, "percent_of_heat": 1.7}, {"branch": 2, "at": "q = (1/21, 0, 0)", "equivalent_wavevectors": 6, "frequency_cm-1": 16, "speed_km_per_s": 3.1, "lifetime_ps": 62, "percent_of_heat": 1.7}, {"branch": 1, "at": "q = (1/21, 0, 0)", "equivalent_wavevectors": 6, "frequency_cm-1": 16, "speed_km_per_s": 3.1, "lifetime_ps": 62, "percent_of_heat": 1.7}, {"branch": 2, "at": "q = (1/21, 1/21, 0)", "equivalent_wavevectors": 12, "frequency_cm-1": 23, "speed_km_per_s": 3.0, "lifetime_ps": 29, "percent_of_heat": 1.3}, {"branch": 1, "at": "q = (2/21, 1/21, 0)", "equivalent_wavevectors": 24, "frequency_cm-1": 22, "speed_km_per_s": 3.8, "lifetime_ps": 8.6, "percent_of_heat": 1.0}], "heat_capacity_weighted_anharmonic_linewidth_percent_of_frequency": 3.3, "cubic_forces_at_classical_thermal_displacements_percent_of_harmonic": 20, "four_phonon_percent_of_heat_carrying_phonons_scattering": 9, "tunnelling_percent_of_conductivity": 2}, "structure": {"cell": {"a": 2.98}, "sites": [["Pd", "1a", 0, 0, 0], ["Cu", "1b", 0.5, 0.5, 0.5]], "relaxed_in": "r²SCAN", "starting_structure": "a measured one from the Crystallography Open Database"}, "ground_state": {"method": "r²SCAN", "program": "dft", "energy_above_hull_meV_per_atom": 0, "magnetic_order": "none"}, "notes_on_the_results": {"notes": ["The conductivity would be 12% higher without four-phonon scattering, and 7% lower in the relaxation-time approximation.", "Our own correction for the longest sound waves, which phono3py's mesh samples poorly, gives 4% of the conductivity.", "A separate calculation of its harmonic spectrum, by frozen waves, found no imaginary mode at its own wavevectors.", "The remaining notes are on the crystal's structure and ground state.", "Learned potentials relaxed some other structures of this formula and put them higher, and DFT didn't calculate them, so one may still be lower."]}, "run_times": {"this_property": ["Drawing of randomly displaced supercells: 1 s on 4 vCPUs (AMD EPYC).", "r²SCAN single point, 74 runs: from 15 s (20 atoms, 60 k-points) to 4.3 min (30 atoms, 120 k-points) on 16 vCPUs, summing to 49 min.", "r²SCAN single point, 2 runs (16 atoms, 72 k-points): 48 s each on 4 vCPUs (AMD EPYC).", "phono3py and FourPhonon, phonon Boltzmann transport with three-phonon scattering and randomly sampled four-phonon processes, after a fit of force constants to given forces (2 atoms, 9,261 three-phonon q-points): 2.9 min on 16 vCPUs (Intel Xeon).", "Together these used 14 vCPU-hours."]}}